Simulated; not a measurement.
{"formula": "CeOF", "space_group": "P4/nmm", "property": "relaxed structure and formation energy", "method": {"name": "r²SCAN+U (U = 1 eV on Ce)", "program": "dft", "known_error": "On oxides and halides of Ce and uranium in our tests, it missed measured formation enthalpies by 0.04 eV per atom on average."}, "notes": ["A learned potential took the relaxation's first steps, and DFT finished it. No distortion of lower symmetry was looked for, except any that an order of spins or orbitals brings, so the crystal may be unstable against one.", "The hull is built from a list of measured and predicted phases of these elements, in the same method. Most of those were relaxed by a learned potential and then loosely by DFT, which in a few left the potential's cell as it was.", "The energies of the metals with a U, and of O₂, F₂ and Cl₂, each have a shift that is fitted to measured formation enthalpies.", "In our tests on fluorides of Cr and Co, the method favoured the metal's higher valence by about 0.2 eV per metal atom, which bears on the energy above the hull.", "The formation energy is relative to Ce's fitted energy, O₂'s fitted energy and F₂'s fitted energy.", "The relaxed crystal is itself among the listed phases, one from the Materials Project.", "In our tests on UO₂, CeO₂ and CeF₃, the gap in r²SCAN+U was about 1 to 3 eV too narrow (against the measured gaps in Chen and Kaltsoyannis, J. Phys. Chem. C 126, 11426, 2022; Lukens et al., Chemical Science, 2023; and Itoh et al., Journal of Luminescence, 2009).", "r²SCAN+U can choose the wrong magnetic order, or give one to a crystal that really has none."], "caution": "Some of these results are doubtful; see the notes after them.", "structure": {"origin_choice": 2, "cell": {"a": 4.034, "c": 5.77}, "sites": [["Ce", "2c", 0.25, 0.25, 0.215], ["O", "2a", 0.75, 0.25, 0], ["F", "2b", 0.75, 0.25, 0.5]], "relaxed_in": "r²SCAN+U (U = 1 eV on Ce)", "before_relaxation": {"source": "a calculated one from the Materials Project", "space_group": "P4/nmm", "origin_choice": 2, "cell": {"a": 4.031, "c": 5.744}, "sites": [["Ce", "2c", 0.25, 0.25, 0.2154], ["O", "2a", 0.75, 0.25, 0], ["F", "2b", 0.75, 0.25, 0.5]]}}, "values": {"formation_energy_eV_per_atom": -4.185, "energy_above_hull_meV_per_atom": 0, "band_gap_eV": 1.67, "gap_is_direct": false, "least_direct_gap_eV": 1.77, "density_g_per_cm3": 6.19, "volume_Å3_per_atom": 15.65, "magnetic_order": "ferromagnetic", "kind_of_order_is_decided_in_this_method": false, "net_moment_μB_per_formula_unit": 1.0, "dimensions_of_bonding": 3, "is_polar": false, "nearest_neighbours_Å": {"Ce–O": 2.37, "Ce–F": 2.6}, "neighbours": {"Ce": "4 O at 2.37 Å and 4 F at 2.60 Å [CeO₄F₄ cube]", "O": "4 Ce at 2.37 Å", "F": "4 Ce at 2.60 Å"}, "shortest_distances_of_other_pairs_Å": {"Ce–Ce": 3.78}, "lowest_mixture_of_other_formulas": [{"formula": "Ce5O4F7", "space_group": "C2", "share_of_atoms": 0.762, "formation_energy_eV_per_atom": -4.246, "structure_is_by_analogy": true}, {"formula": "Ce2O3", "space_group": "Ia-3", "share_of_atoms": 0.238, "formation_energy_eV_per_atom": -3.795, "structure_is_from": "the Materials Project"}], "energy_above_that_mixture_meV_per_atom": -46}, "notes_on_the_results": {"notes": ["Through its 4 O and 4 F, Ce shares edges with 12 Ce.", "Another structure of this formula, one from the Materials Project in space group R-3m, lies 3 meV per atom above the crystal, which counts as a tie, and has nearly the same volume.", "The magnetic order is undecided, since the lowest states are too close to rank with confidence.", "An order of the f orbitals shifts atoms by up to 0.04 Å, which is averaged out in the structure that is given. Before that averaging, Ce has 4 O (2 at 2.35 and 2 at 2.39 Å).", "Occupations of the f shells' natural orbitals, out of 1 for each spin, with U = 1 eV on Ce: Ce, majority 0.99, 0.04, 0.02 × 2, 0.01 × 3 and minority 0.03, 0.02, 0.01 × 5.", "The electrons with a U may settle in several states, and this is the lowest that a search found in this cell. The orbitals with a U have less symmetry than the starting structure, and the atoms were free to follow. The moment on Ce is the spin alone, without the orbital moment, which opposes the spin and is usually larger.", "The band gap is indirect, from Z to A. Both edges of the gap belong to the majority spin. The least direct gap within one spin lies at Γ."]}, "run_times": {"relaxation_and_ground_state": ["r²SCAN+U single point, 22 runs: from 17 s (6 atoms, 96 k-points, spin-polarised) to 2.4 min (24 atoms, 24 k-points, spin-polarised, light settings) on 4 vCPUs (Intel Xeon), summing to 16 min.", "r²SCAN+U search for the lowest filling of the orbitals, 3 runs (6 atoms, 32 k-points, spin-polarised, light settings): 13 to 70 s each on 4 vCPUs (Intel Xeon), summing to 2.0 min.", "r²SCAN+U relaxation, 3 runs (6 atoms, 96 k-points, spin-polarised): from 1.7 min (6 steps) to 3.4 min (11 steps) on 4 vCPUs (Intel Xeon), summing to 7.4 min.", "r²SCAN+U relaxation, 4 runs (spin-polarised): from 49 s (12 atoms, 256 k-points, 2 steps) to 1.9 min (24 atoms, 128 k-points, 2 steps) on 16 vCPUs (AMD EPYC), summing to 5.4 min.", "r²SCAN+U single point with band energies (6 atoms, 512 k-points, bands at 110 k-points, spin-polarised): 32 s on 16 vCPUs (Intel Xeon).", "r²SCAN+U single point with band energies (6 atoms, 512 k-points, bands at 26 k-points, spin-polarised): 2.1 min on 4 vCPUs (Intel Xeon).", "Together these used 3.4 vCPU-hours."]}}